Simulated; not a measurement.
{"formula": "CrN", "space_group": "Fm-3m", "property": "the gap and the moments in HISS, a hybrid with two range separations", "method": {"name": "a middle-range hybrid, starting from the crystal as relaxed in r²SCAN", "program": "dft", "run_in": "HISS", "in_general": "HISS has exact exchange only at middle range (Lucero et al., 2012). Spin–orbit coupling and zero-point motion are left out. Allowing for those, in our tests it usually beat HSE06 in main-group semiconductors above 1.5 eV (tetrahedral ones mostly within 0.3), copper and silver halides, and wide-gap ionic crystals, though there it stays too narrow. Narrower gaps were too wide, and transition-metal oxides' by up to 3 eV. The DFT code gives the levels and the moments, and our own scripts find the band edges among them.", "caveats": ["The authors of HISS fitted its three parameters partly to the band gaps of a small set of solids, and this crystal may have been among them."]}, "notes": ["The DFT code calculated the crystal as relaxed in r²SCAN, with no atom moved and in its magnetic order, in HISS, which has exact exchange only at middle range, on PBE: at most 36%, where two electrons are 0.8 Å apart, and none where they meet or are far apart."], "values": {"band_gap_by_HISS_in_eV": 2.23, "excess_of_the_least_direct_gap_over_the_band_gap_by_HISS_in_eV": 0.32}, "structure": {"cell": {"a": 4.142}, "sites": [["Cr", "4a", 0, 0, 0], ["N", "4b", 0.5, 0.5, 0.5]], "relaxed_in": "r²SCAN", "starting_structure": "a measured one from the Crystallography Open Database"}, "notes_on_the_results": {"notes": ["Band gap (HISS): 2.23 eV, indirect. The least direct gap is 2.55 eV. That is in the zone of the magnetic cell, which is 4 times as large as the crystal's primitive cell and folds its bands. r²SCAN's own gap is 0.28 eV, and its least direct gap is 0.65 eV.", "Moments in HISS: Cr 2.48 (2.33 before) μB, with a net moment of 0.00 μB per formula unit."]}, "run_times": {"this_calculation": ["HISS single point with band energies, 2 runs (8 atoms, 108 k-points, spin-polarised): 65 s (bands at 5 k-points) and 92 s (bands at 11 k-points) on 16 vCPUs."]}}